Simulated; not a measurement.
{"formula": "Y2Ga3", "space_group": "Cmcm", "property": "a calculation that gave no result", "of": {"calculation": "magnetocrystalline anisotropy", "settings": {"functional": "r2SCAN", "self-consistent": false}}, "method": {"name": "magnetocrystalline anisotropy, for the crystal as relaxed in r²SCAN", "program": "dft"}, "caution": "The crystal's structure or ground state is in some doubt; see the notes after the results.", "structure": {"cell": {"a": 4.208, "b": 25.459, "c": 4.127}, "sites": [["Y", "4c", 0, 0.0726, 0.25], ["Y", "4c", 0, 0.7965, 0.25], ["Ga", "4c", 0, 0.3811, 0.25], ["Ga", "4c", 0, 0.4761, 0.25], ["Ga", "4c", 0, 0.6746, 0.25]], "relaxed_in": "r²SCAN", "starting_structure": "a calculated one, made by putting other elements into a structure from the Materials Project or the Crystallography Open Database and relaxing it with the learned potential PET-OMat"}, "ground_state": {"method": "r²SCAN", "program": "dft", "energy_above_hull_meV_per_atom": 0, "magnetic_order": "ferromagnetic", "kind_of_order_is_decided_in_this_method": false}, "notes_on_the_results": {"notes": ["The anisotropy is not settled, since the spins' response to spin–orbit coupling could not be solved.", "The remaining notes are on the crystal's structure and ground state.", "The magnetic order is undecided, since a rougher run with opposed spins, which are slight within the atomic spheres, ended near or below parallel spins and wasn't followed up. DFT often gives a metal weak moments that the real one lacks, so this one's may not be real."]}, "run_times": {"this_calculation": ["r²SCAN single point with force-theorem magnetic anisotropy, stopped by an error (10 atoms, 243 k-points, spin-polarised): 34 s on 16 vCPUs (AMD EPYC)."]}}